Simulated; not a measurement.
{"formula": "TlUSe2Cl", "space_group": "P2_1/m", "property": "magnetic ordering temperature, exchange couplings and magnons", "method": {"name": "r²SCAN+rVV10 fit to collinear orders' energies, with a classical Monte Carlo", "program": "The DFT code and UppASD 6.0.2", "known_error": "Our tests had too few crystals with such spins to give its error."}, "notes": ["These values belong to the calculated collinear order, which may well not be the real one, and another order would have others.", "The couplings are from the energies of collinear orders, with the relaxed crystal held. 13 runs were made, in cells of up to 20 atoms. The k-meshes have 36 to 72 points.", "The Curie–Weiss temperature is much rougher than an ordering temperature, and can have the wrong sign where couplings compete.", "With the same couplings, quantum spins S would have mean-field and Curie–Weiss temperatures (S + 1)/S times as large as these classical ones.", "The remaining notes are on the crystal's structure and ground state.", "A partly filled 5f shell has several states in r²SCAN, and a calculation can end in one that is up to 0.1 eV per atom above the lowest, with another gap and another ranking of the magnetic orders.", "The ground state's moments on uranium are the spins alone, without the orbital moments that spin–orbit coupling brings. The real moments on uranium, and their order, may be quite different, or they may vanish.", "r²SCAN puts the filled 5f levels of uranium too high and the empty ones too low, so the real gap may be much wider than r²SCAN's. The ground state leaves out spin–orbit coupling, which may narrow or close its gap.", "r²SCAN+rVV10 can choose the wrong magnetic order, or give one to a crystal that really has none."], "caution": "Some of these results are doubtful; see the notes after them.", "structure": {"cell": {"a": 8.725, "b": 4.202, "c": 8.899, "beta": 105.82}, "sites": [["Tl", "2e", 0.1887, 0.25, 0.2501], ["U", "2e", 0.686, 0.25, 0.1631], ["Se", "2e", 0.116, 0.25, 0.8737], ["Se", "2e", 0.5403, 0.25, 0.8307], ["Cl", "2e", 0.7986, 0.25, 0.4626]], "relaxed_in": "r²SCAN+rVV10", "starting_structure": "a calculated one from the Alexandria database"}, "values": {"neel_temperature_K": null}, "ground_state": {"method": "r²SCAN+rVV10", "program": "dft", "energy_above_hull_meV_per_atom": 29, "magnetic_order": "antiferromagnetic"}, "notes_on_the_results": {"notes": ["Those differ slightly, which adds to the error of any difference between the runs, and can by itself fail a check.", "The fit is too poor for any of the figures below to be given as a value. Such a misfit comes from couplings of more than two spins, from orbitals that are filled differently in different orders, or from longer couplings than could be fitted.", "They are fitted to E = −Σ J e·e over pairs of unit vectors, so a positive J favours parallel spins. There are 5 couplings, out to 7.8 Å, which take in those of longer bonds. Of the couplings, 3 are too small to tell from none, and taken as none. The fit has no separate term for one bond within that reach, at 7.32 Å, so its coupling is either missing or taken in by others. The model lacks a coupling between spins two steps apart along a row of neighbours, at 8.4 Å, which no order in a merely doubled cell can show. The fit misses the energies by 11 meV per spin, where those energies span 60 meV per spin. The spins are U 2.0 μB, by the orders' net moments. Spin–orbit coupling is left out, and the functional describes the f moments of U badly, so what follows may be far from the truth.", "The chief couplings in meV, each with the first atom's number of such neighbours and how their spins lie: U–U −20.0 (2 at 4.20 Å, parallel), −7.1 (2 at 4.27 Å, opposed).", "All of one atom's couplings add up to: U −25.8 meV. In such a sum each counts as positive where it favours this order. In the model, parallel spins lie 14 meV per spin above this order, with the structure held.", "Cooled in UppASD, the model ends in a spiral or canted state, 33 meV per spin below this order. In that state the U–U pairs at 4.20 Å that are parallel in this order have a mean cosine of −0.98, and the U–U pairs at 4.27 Å that are opposed in this order have a mean cosine of −0.11.", "In a classical Monte Carlo (UppASD) the cooled state orders at 4.1 K, against 155 K in mean field. That state isn't the collinear order that was calculated. Its couplings of over a twentieth of the strongest join the spins only into chains. The Monte Carlo's figure then rests on what little holds the order together, and on the shape of the sample that was simulated, so it isn't given as a value. Whether and where the real crystal orders would also depend on quantum fluctuations and on the anisotropy, which is left out. The Curie–Weiss temperature is −210 K for these classical spins.", "The remaining notes are on the crystal's structure and ground state.", "The crystal's relaxation moved far from the starting structure.", "Against the structure on which the magnetic orders were first compared, the lowest one's relaxation strains the crystal by up to 1.9%."]}, "run_times": {"this_property": ["r²SCAN+rVV10 single point, 6 runs (spin-polarised): from 14 s (10 atoms, 72 k-points) to 66 s (20 atoms, 36 k-points) on 16 vCPUs, summing to 3.8 min.", "r²SCAN+rVV10 single point, 7 runs (spin-polarised): from 4.7 min to 13 min (both of those: 20 atoms, 36 k-points) on 16 vCPUs, summing to 65 min.", "UppASD, classical Heisenberg Monte Carlo temperature scan with the model's ground state (4 spins and 8 couplings per cell, supercells of some thousands of spins): 1.7 min on 16 vCPUs (AMD EPYC).", "Together these used 19 vCPU-hours."]}}